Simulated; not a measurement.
{"formula": "CuAlTe2", "space_group": "I-42d", "property": "orbital make-up of the electronic states", "method": {"name": "r²SCAN+rVV10, with Löwdin's projections of the states", "program": "our DFT code", "known_error": "In our tests on 61 crystals, our DFT code and VASP agreed within 0.05 eV on a centre and 1 point on a share nine times in ten, but another choice of orbitals often changes a share by 10 to 60% of itself, and typically moves a centre by 0.1 eV, or by 0.3 for an early metal's d and 0.7 for a metal's p."}, "notes": ["Our DFT code projects the states on free atoms' orbitals, made orthogonal by Löwdin's method, and our own script averages over energy, so counts and shares are approximate.", "A shell's centre is the mean energy of the middle 80% of its filled states, over all its element's atoms, and its marks are the means around their 10% and 90% points. Its count includes its share of the bonds, so a formally empty shell has one too.", "Energies are from the valence-band top, and states are counted down to −12 eV, or −17 for Al 3p, Te 5s and Te 5p. A shell may have gaps between its marks, so its centre is a mean and needn't be a level. Weight in a distant band can pull a mark far out, and the centre too.", "The shares of the highest filled and the lowest empty state are means over any states that are degenerate with them. Those within 0.3 eV can differ, since a flatter band nearby can outweigh that state.", "The rest of the states lies in shells that aren't named, such as most elements' outer s, or in no orbital, as between the atoms. At the lowest empty state it is so large that the named shells are a poor description. Most metals' empty p shells aren't projected on, so their neighbours' counts and shares take in part of that weight.", "These states are calculated without spin–orbit coupling, which would split Te 5p.", "The remaining notes are on the crystal's structure and ground state.", "r²SCAN+rVV10 puts Cu's and Ag's filled d levels too high, so such a compound's gap is typically 0.6 to 1.1 eV too narrow, and can close.", "With spin–orbit coupling a gap in r²SCAN+rVV10 is usually too narrow, so it needn't be nearer the real one than the gap without."], "structure": {"cell": {"a": 6.015, "c": 11.953}, "sites": [["Cu", "4a", 0, 0, 0], ["Al", "4b", 0, 0, 0.5], ["Te", "8d", 0.2408, 0.25, 0.125]], "relaxed_in": "r²SCAN+rVV10", "starting_structure": "a calculated one from the Materials Project"}, "values": {"filled_shells": {"Cu 3d": {"electrons_per_atom": 9.8, "centre_eV": -2.12, "lower_mark_eV": -3.4, "upper_mark_eV": -1.0}, "Al 3p": {"electrons_per_atom": 1.8, "centre_eV": null, "lower_mark_eV": null, "upper_mark_eV": -1.7}, "Te 5s": {"electrons_per_atom": 1.7, "centre_eV": -11.83, "lower_mark_eV": -12.5, "upper_mark_eV": -8.2}, "Te 5p": {"electrons_per_atom": 4.5, "centre_eV": -3.36, "lower_mark_eV": -5.7, "upper_mark_eV": -0.9}}, "shares_within_0.3_eV_of_the_valence_band_top_percent": {"Te 5p": 60, "Cu 3d": 33, "Al 3p": 2, "Te 5s": 1, "the rest": 4}, "shares_within_0.3_eV_of_the_conduction_band_bottom_percent": {"Al 3p": 35, "Te 5p": 18, "Te 5s": 8, "Cu 3d": 3, "the rest": 37}, "shares_of_the_highest_filled_state_percent": {"Te 5p": 65, "Cu 3d": 32, "the rest": 3}, "shares_of_the_lowest_empty_state_percent": {"Te 5s": 31, "Te 5p": 9, "the rest": 60}}, "ground_state": {"method": "r²SCAN+rVV10", "program": "our DFT code", "energy_above_hull_meV_per_atom": 0, "magnetic_order": "none"}, "notes_on_the_results": {"notes": ["Part of Al 3p lies far down, among the s bands, which pull its lower mark down to −11.9 eV, and can pull its centre too, which comes out at −5.38 eV, so neither is given as a value."]}, "run_times": {"this_property": ["Our DFT code, r²SCAN+rVV10 single point with density of states (8 atoms, 5×5×5 k-mesh, 11×11×11 k-mesh for the density of states): 13 s on 16 vCPUs (AMD EPYC)."]}}